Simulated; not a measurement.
{"formula": "Sr3Ir2Ge4", "space_group": "C2/m", "property": "relaxed structure and formation energy", "method": {"name": "r²SCAN", "program": "dft", "known_error": "On alloys and other crystals with few anions or none in our tests, it missed measured formation enthalpies by 0.05 eV per atom and volumes by 1.5% on average. Its competing phases and elements may have used any of our builds. Put on one zero, their energies agreed within 0.13 meV per atom in nine of ten, but about one magnetic run in fifty ended in another state."}, "notes": ["A learned potential took the relaxation's first steps, and DFT finished it. No distortion of lower symmetry was looked for, except any that an order of spins or orbitals brings, so the crystal may be unstable against one.", "The values with spin–orbit coupling rest on a further run, with no atom moved. All the others leave it out.", "The hull is built from a list of measured and predicted phases of these elements, in the same method. Most of those were relaxed by a learned potential and then loosely by DFT, which in a few left the potential's cell as it was.", "In our tests the cohesive energies of 22 transition metals missed by 0.4 eV per atom on average, and a compound carries its elements' errors in proportion.", "The states at the Fermi level are averaged over about 0.1 eV.", "A label such as Sr1 counts that element's sites, in the structure's order.", "The formation energy is relative to fcc Sr (ferromagnetic in r²SCAN, unlike the real metal; the moments lower that metal by about 8 meV per Sr atom), fcc Ir and diamond Ge.", "Our list of phases has no other structure of this formula, so none was compared."], "values": {"formation_energy_eV_per_atom": -0.646, "energy_above_hull_meV_per_atom": 76, "cohesive_energy_eV_per_atom": 4.55, "band_gap_eV": 0.0, "states_at_fermi_level_per_eV_per_atom": 0.42, "unenhanced_sommerfeld_coefficient_mJ_per_K2_per_mol_of_atoms": 0.99, "density_g_per_cm3": 7.08, "volume_Å3_per_atom": 24.45, "magnetic_order": "none", "formation_energy_with_spin_orbit_eV_per_atom": -0.638, "band_gap_with_spin_orbit_eV": 0.0, "states_at_fermi_level_with_spin_orbit_per_eV_per_atom": 0.41, "dimensions_of_bonding": 3, "is_polar": false, "nearest_neighbours_Å": {"Ir–Ge": 2.37, "Sr–Ge": 3.33, "Sr–Ir": 3.37}, "neighbours": {"Sr1": "4 Ir at 3.37 Å, 8 Ge (2 at 3.37, 4 at 3.40 and 2 at 3.45 Å) and 2 Sr at 4.09 Å", "Sr2": "8 Ge at 3.33 to 3.71 Å and 4 Ir (2 at 3.37, 1 at 3.40 and 1 at 3.47 Å)", "Ir": "3 Ge (2 at 2.37 and 1 at 2.42 Å) and 6 Sr (4 at 3.37, 1 at 3.40 and 1 at 3.47 Å)", "Ge1": "2 Ir at 2.37 Å (120° apart), 1 Ge at 2.76 Å and 6 Sr (2 at 3.36, 3 at 3.37 and 1 at 3.40 Å)", "Ge2": "1 Ir at 2.42 Å, 2 Ge at 2.53 Å and 6 Sr at 3.33 to 3.71 Å"}, "lowest_mixture_of_other_formulas": [{"formula": "SrIr2Ge2", "space_group": "I4/mmm", "share_of_atoms": 0.556, "formation_energy_eV_per_atom": -0.721, "structure_is_from": "the Materials Project"}, {"formula": "SrGe", "space_group": "Cmcm", "share_of_atoms": 0.444, "formation_energy_eV_per_atom": -0.721, "structure_is_from": "the Materials Project"}], "energy_above_that_mixture_meV_per_atom": 76}, "structure": {"cell": {"a": 12.059, "b": 4.093, "c": 8.986, "beta": 97.14}, "sites": [["Sr", "2a", 0, 0, 0], ["Sr", "4i", 0.3355, 0, 0.3429], ["Ir", "4i", 0.387, 0, 0.7239], ["Ge", "4i", 0.0581, 0, 0.3769], ["Ge", "4i", 0.2743, 0, 0.9281]], "relaxed_in": "r²SCAN", "before_relaxation": {"source": "a calculated one from the Alexandria database", "space_group": "C2/m", "cell": {"a": 12.104, "b": 4.143, "c": 9.043, "beta": 97.62}, "sites": [["Sr", "2a", 0, 0, 0], ["Sr", "4i", 0.335, 0, 0.344], ["Ir", "4i", 0.3873, 0, 0.7235], ["Ge", "4i", 0.0572, 0, 0.3765], ["Ge", "4i", 0.274, 0, 0.9275]]}}, "notes_on_the_results": {"notes": ["No lower state came from starting with parallel or opposed spins."]}, "run_times": {"relaxation_and_ground_state": ["The learned potential PET-MAD, first guess at the structure, which DFT may not use (9 atoms): 11 s on 4 vCPUs (AMD EPYC).", "r²SCAN single point, 3 runs (9 atoms): from 19 s (192 k-points, light settings) to 23 s (48 k-points, spin-polarised) on 4 vCPUs (Intel Xeon), summing to 64 s.", "r²SCAN single point, 8 runs: from 5 s (9 atoms, 162 k-points, spin-polarised, light settings) to 22 s (18 atoms, 96 k-points, spin-polarised, light settings) on 16 vCPUs, summing to 88 s.", "r²SCAN relaxation, 2 runs (9 atoms): 15 s (432 k-points, 6 steps) and 21 s (200 k-points, 5 steps) on 16 vCPUs.", "r²SCAN single point with band energies (9 atoms, 225 k-points, bands at 282 k-points): 26 s on 16 vCPUs (Intel Xeon).", "r²SCAN single point with density of states (9 atoms, 96 k-points, 768-point k-mesh for the density of states): 21 s on 16 vCPUs (AMD EPYC).", "r²SCAN+SOC single point with density of states (9 atoms, 96 k-points, 768-point k-mesh for the density of states): 32 s on 16 vCPUs (AMD EPYC).", "Together these used 59 vCPU-minutes."]}}